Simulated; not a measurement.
{"material": "amorphous W₇₉Si₂₁", "nominal_atomic_percent": {"Si": 21.0, "W": 79.0}, "how_its_cells_were_made": "The learned potential PET-MAD-S 1.6 cooled 6 melts of about 100 atoms (starting temperature 3200 to 3500 K) at 35 to 39 K/ps, with its pressure corrected to DFT's, to 45% of their starting temperature, and then to 300 K in a few ps. VASP, in r²SCAN at one k-point, without spin, then relaxed each glass's atoms and volume at 0 K. So fast a quench leaves more disorder than a real glass has, and the composition may really crystallise or unmix.", "cell": "Number 2 of 6. One cell's values scatter about the glass's.", "atoms_in_the_cell": {"Si": 21, "W": 79}, "structure": {"method": "A learned potential's quench, relaxed in r²SCAN by VASP.", "cubic_cell_side_angstrom": 11.574, "positions_angstrom": {"Si": [[3.76, 7.0, 6.36], [2.66, 6.16, 11.16], [8.88, 1.76, 2.17], [5.98, 2.73, 6.12], [2.73, 1.27, 9.59], [1.0, 9.58, 5.8], [5.1, 9.12, 10.15], [5.27, 4.39, 8.94], [0.1, 5.15, 3.12], [6.3, 9.63, 7.09], [9.19, 3.26, 8.89], [3.18, 0.75, 6.43], [1.96, 1.47, 2.82], [10.12, 8.4, 6.19], [0.69, 4.66, 6.92], [2.56, 8.02, 4.41], [5.86, 7.76, 0.73], [9.96, 8.32, 10.93], [9.72, 0.74, 4.95], [6.91, 8.94, 3.06], [0.95, 11.08, 0.71]], "W": [[0.64, 3.06, 4.72], [5.9, 3.42, 11.15], [5.61, 7.43, 8.04], [0.63, 4.98, 0.47], [8.34, 10.89, 2.52], [6.13, 7.81, 5.23], [0.91, 8.01, 11.06], [10.54, 9.81, 1.38], [4.11, 1.41, 4.12], [10.67, 10.09, 4.28], [11.09, 10.25, 10.03], [11.25, 3.0, 1.8], [10.34, 5.51, 5.4], [1.8, 2.63, 7.67], [4.02, 2.62, 1.41], [9.38, 0.82, 9.39], [9.64, 3.23, 4.16], [10.69, 2.39, 7.01], [4.53, 5.43, 1.31], [10.54, 10.9, 7.05], [10.75, 7.97, 8.6], [6.03, 1.2, 2.08], [4.8, 0.93, 10.89], [6.67, 11.0, 9.46], [5.01, 6.33, 10.38], [7.2, 3.63, 2.04], [5.59, 10.75, 3.94], [8.12, 6.97, 6.88], [3.14, 5.26, 7.98], [0.09, 7.61, 4.17], [10.45, 0.91, 0.19], [5.29, 3.74, 3.75], [1.84, 5.6, 4.93], [8.24, 3.88, 6.64], [4.35, 2.34, 8.11], [6.87, 2.2, 8.96], [3.5, 8.44, 0.35], [4.38, 8.6, 2.83], [8.22, 1.03, 7.02], [7.56, 5.18, 9.14], [1.64, 1.9, 0.24], [8.37, 7.95, 1.2], [9.29, 5.26, 2.12], [7.31, 1.45, 4.42], [0.93, 5.7, 9.35], [2.54, 10.53, 10.52], [7.57, 1.16, 11.57], [4.21, 10.91, 8.47], [5.67, 0.3, 6.42], [3.62, 11.2, 1.51], [9.99, 5.91, 10.77], [8.55, 10.33, 11.18], [0.85, 0.64, 5.65], [10.17, 5.39, 8.02], [0.45, 0.8, 8.95], [2.63, 10.75, 4.14], [8.97, 3.43, 11.41], [2.11, 6.66, 2.1], [8.08, 10.11, 5.39], [3.4, 3.56, 5.65], [5.68, 5.15, 6.57], [8.65, 9.62, 8.3], [4.27, 6.05, 4.06], [1.5, 9.86, 8.2], [6.58, 6.45, 2.73], [3.09, 3.76, 10.37], [11.45, 3.2, 10.11], [11.22, 0.64, 2.92], [2.44, 4.03, 2.78], [3.05, 7.91, 9.04], [6.1, 10.28, 0.79], [1.09, 7.29, 6.92], [7.56, 5.16, 4.59], [7.27, 5.67, 0.2], [1.45, 9.26, 2.38], [10.96, 7.23, 1.6], [7.61, 7.77, 9.99], [8.92, 7.73, 3.98], [3.69, 9.45, 6.24]]}}, "density": {"method": "The volume that VASP's r²SCAN gave after the learned potential's quench.", "known_error": "Against 31 measured amorphous metals it was 3% high on average, and its root-mean-square error in a change was 9%.", "g_per_cm3": 16.2}, "resistivity": {"method": "Calculated by the Kubo–Greenwood formula, in r²SCAN without spin, by our plane-wave PAW DFT code, at 500 eV on a shifted 3×3×3 mesh. The formula's delta function is broadened to a half-width of 0.1 eV at 1/e of its height. The conductivity is averaged over the axes. The structure is VASP's relaxed one, with no thermal motion, so the temperature enters only by the Fermi function. Spin–orbit coupling, localisation beyond the cell, and a real sample's impurities, voids and surfaces are left out.", "known_error": "It narrowly missed our bar on 93 measured amorphous metals with under 40% of Mn, Fe and Co. It was about 10% low on average, and the root-mean-square error of the logarithm was 26% (32% among films), against 53% for one constant. By a split made afterwards, the 71 that are based on transition metals give 21% against 28%, with 83% of clearly different pairs in the right order, where our bar is 85%. All ten that measure over 300 µΩ cm came out at 0.4 to 0.7 of that. Only one of the 93 held nitrogen, and none was a boride or phosphide of an early transition metal.", "cautions": ["Some of these results are doubtful; see the notes after them."], "at_300_k_microohm_cm": 172.0, "at_other_broadenings_microohm_cm": {"0.05 eV": 180.0, "0.2 eV": 168.0, "0.4 eV": 157.0}, "notes_on_the_results": {"cautions": ["In this cell, the program found no broadening at which the conductivity is level at 300 K.", "Among the checked alloys that were calculated at 100 to 200 µΩ cm, one constant did as well as this method (22%), so a small difference from another such alloy may not be real."]}}, "density_of_states": {"method": "Our sums over the same levels, in r²SCAN without spin, by our plane-wave PAW DFT code, each broadened by exp(−x²/s²) with s = 0.15 eV, and counting both spins.", "known_error": "It wasn't checked against measurements. A measured Sommerfeld coefficient is larger than the bare one, by the electrons' coupling to vibrations and spins.", "at_the_fermi_level_per_ev_and_atom": 0.55}, "run_times": ["r²SCAN ground state and Kubo–Greenwood sums in our DFT code (100 atoms): 205 s on 16 vCPUs (AMD EPYC)."]}